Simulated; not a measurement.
{"formula": "Co2TiGa", "space_group": "Fm-3m", "property": "orbital make-up of the electronic states", "method": {"name": "r²SCAN, with Löwdin's projections of the states", "program": "our DFT code", "known_error": "In our tests on 61 crystals, our DFT code and VASP agreed within 0.05 eV on a centre and 1 point on a share nine times in ten, but another choice of orbitals often changes a share by 10 to 60% of itself, and typically moves a centre by 0.1 eV, or by 0.3 for an early metal's d and 0.7 for a metal's p."}, "notes": ["Our DFT code projects the states on free atoms' orbitals, made orthogonal by Löwdin's method, and our own script averages over energy, so counts and shares are approximate.", "A shell's centre is the mean energy of the middle 80% of its filled states, over all its element's atoms, and its marks are the means around their 10% and 90% points. Its count includes its share of the bonds, so a formally empty shell has one too.", "Energies are from the Fermi level, and states are counted down to −12 eV, or −17 for Ti 3d, Ga 4s and Ga 4p. A shell may have gaps between its marks, so its centre is a mean and needn't be a level. Weight in a distant band can pull a mark far out, and the centre too.", "Densities of states are of both spins, and are converged to about 5%, except beside narrow peaks and in dips. Those at the Fermi level are averaged over about 0.1 eV, so beside a steep edge they take in its tail.", "The rest of the states lies in shells that aren't named, such as most elements' outer s, or in no orbital, as between the atoms. Most metals' empty p shells aren't projected on, so their neighbours' counts and shares take in part of that weight.", "The remaining notes are on the crystal's structure and ground state.", "r²SCAN can give a metal moments that are too large, or that the real one lacks, and can choose the wrong order."], "caution": "The crystal's structure or ground state is in some doubt; see the notes after the results.", "structure": {"cell": {"a": 5.817}, "sites": [["Co", "8c", 0.25, 0.25, 0.25], ["Ti", "4a", 0, 0, 0], ["Ga", "4b", 0.5, 0.5, 0.5]], "relaxed_in": "r²SCAN", "starting_structure": "a measured one from the Crystallography Open Database"}, "values": {"filled_shells": {"Co 3d": {"electrons_per_atom": 7.9, "centre_eV": -2.38, "lower_mark_eV": -4.0, "upper_mark_eV": -1.2}, "Ti 3d": {"electrons_per_atom": 3.0, "centre_eV": -2.54, "lower_mark_eV": -5.2, "upper_mark_eV": -1.0}, "Ga 4s": {"electrons_per_atom": 1.2, "centre_eV": -7.87, "lower_mark_eV": -9.4, "upper_mark_eV": -3.8}, "Ga 4p": {"electrons_per_atom": 2.8, "centre_eV": -3.75, "lower_mark_eV": -6.0, "upper_mark_eV": -1.3}}, "states_at_the_fermi_level_per_eV_per_atom": 0.26, "mean_states_per_eV_per_atom_in_ranges_from_the_fermi_level": {"−1.5 to 0 eV": 0.69, "−0.3 to 0 eV": 0.23, "0 to 0.3 eV": 0.3, "0 to 1.5 eV": 0.67}, "shares_at_the_fermi_level_percent": {"Co 3d": 49, "Ti 3d": 28, "Ga 4p": 14, "Ga 4s": 1, "the rest": 9}, "states_at_the_fermi_level_per_eV_per_atom_of_its_element": {"Co 3d": 0.25, "Ti 3d": 0.28, "Ga 4s": 0.008, "Ga 4p": 0.14}}, "ground_state": {"method": "r²SCAN", "program": "our DFT code", "energy_above_hull_meV_per_atom": 0, "magnetic_order": "antiferromagnetic"}, "notes_on_the_results": {"notes": ["Within 1.5 eV of the Fermi level the density of states, per eV and atom and averaged over about 0.1 eV, is highest (2.24) at the lower end of that range. Within 1.5 eV of the Fermi level it is lowest (0.23) at −0.20 eV.", "The remaining notes are on the crystal's structure and ground state.", "In its magnetic order, a distortion strains the crystal by up to 2.5%, which is averaged out in the structure that is given."]}, "run_times": {"this_property": ["Our DFT code, r²SCAN single point with density of states (8 atoms, 486 k-points, 3,072-point k-mesh for the density of states, spin-polarised): 47 s on 16 vCPUs (AMD EPYC)."]}}